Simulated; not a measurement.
{"formula": "HfMo2", "space_group": "Fd-3m", "property": "relaxed structure and ground state", "method": {"name": "BLYP", "program": "dft", "in_general": "The crystal is relaxed with density functional theory in a plane-wave PAW code, using BLYP, a GGA functional, with spin. DFT starts from a learned potential's guess (PET-MAD or PET-OMat) where that lies near the starting structure, and from the starting structure too where the guess goes far. A few collinear magnetic orders are tried wherever a moment survives, and the relaxation keeps the starting symmetry unless such an order lowers it. All this is at 0 K, for perfectly ordered crystals, without zero-point energy, spin–orbit coupling, a Hubbard U or long-range dispersion forces."}, "values": {"volume_Å3_per_atom": 18.73, "density_g_per_cm3": 10.94, "formation_energy_eV_per_atom": -0.173, "band_gap_eV": 0.0, "magnetic_order": "none"}, "structure": {"origin_choice": 2, "cell": {"a": 7.661}, "sites": [["Hf", "8a", 0.125, 0.125, 0.125], ["Mo", "16d", 0.5, 0.5, 0.5]], "relaxed_in": "BLYP", "starting_structure": "a measured one from the Crystallography Open Database", "before_relaxation": {"space_group": "Fd-3m", "origin_choice": 2, "cell": {"a": 7.545}, "sites": [["Hf", "8a", 0.125, 0.125, 0.125], ["Mo", "16d", 0.5, 0.5, 0.5]]}}, "measured": ["Measured at an unlisted temperature: a = 7.545 Å (Rapp, Journal of the Less-Common Metals 21, 27, 1970; COD 1522747). The relaxed volume is 4.7% larger."], "notes_on_the_results": {"notes": ["Relaxed HfMo₂: space group Fd-3m, 6 atoms in the primitive cell, 18.73 Å³ per atom, 10.94 g/cm³", "Neighbours: Hf has 12 Mo at 3.18 Å and 4 Hf at 3.32 Å. Mo has 6 Mo at 2.71 Å and 6 Hf at 3.18 Å [icosahedron].", "Formation energy: −0.173 eV per atom, from hcp Hf (space group P6_3/mmc) and bcc Mo (space group Im-3m).", "Magnetism: no moments. No lower state came from starting with parallel spins.", "Band gap (BLYP): none, so it is a metal. The density of states at the Fermi level, averaged over about 0.1 eV, is 0.55 per eV per atom."]}, "run_times": {"this_calculation": ["BLYP single point, 5 runs (6 atoms): from 6 s (7×7×7 k-mesh, light settings) to 9 s (9×9×9 k-mesh) on 4 vCPUs, summing to 37 s.", "BLYP relaxation (6 atoms, 7×7×7 k-mesh, 4 steps): 8 s on 4 vCPUs (AMD EPYC).", "BLYP single point with band energies (6 atoms, 432 k-points, bands at 72 k-points): 8 s on 4 vCPUs (AMD EPYC).", "Together these used 3.5 vCPU-minutes."]}}